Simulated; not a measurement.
{"formula": "Ca2Ir2Zn", "space_group": "Immm", "property": "magnetic moments under pressure", "method": {"name": "r²SCAN, from cells of slightly less and more volume with the shape and atoms relaxed, at 0 K", "program": "dft", "known_error": "In our tests of r²SCAN on three strongly magnetic metals, the net moment's fall with pressure was within 12% of the measured one in two of them, but three times too small in YFe₂, and in 29 crystals whose d ln m/d ln V was 1 or more, another meta-GGA found no magnetic order in half, and typically differed by a factor of two in the rest."}, "notes": ["The values leave out spin–orbit coupling.", "The remaining notes are on the crystal's structure and ground state.", "The magnetic orders were compared without spin–orbit coupling, which is strong on Ir, and can change which is lowest."], "caution": "The crystal's structure or ground state is in some doubt; see the notes after the results.", "values": {"log_moment_slope_with_log_volume": 2.59, "hydrostatic_bulk_modulus_GPa": 90.5}, "structure": {"cell": {"a": 4.29, "b": 5.337, "c": 8.919}, "sites": [["Ca", "4i", 0, 0, 0.3028], ["Ir", "4g", 0, 0.265, 0], ["Zn", "2b", 0, 0.5, 0.5]], "relaxed_in": "r²SCAN", "starting_structure": "a calculated one from the Open Quantum Materials Database"}, "ground_state": {"method": "r²SCAN", "program": "dft", "energy_above_hull_meV_per_atom": 25, "magnetic_order": "antiferromagnetic", "kind_of_order_is_decided_in_this_method": false}, "notes_on_the_results": {"notes": ["With 2% less and more volume (steps of 0.02 in ln V), and the shape and atoms relaxed, in the same magnetic order, the pressure changes by +1.89 and −1.73 GPa, which is a bulk modulus of 90.5 GPa. Each 1% of volume changes a by 0.33%, b by 0.11% and c by 0.56%.", "The integral of the spin density's size, which is 0.17 μB per atom, changes by −5.22% when squeezed and by +5.13% when stretched, so d ln m/d ln V is 2.59.", "The remaining notes are on the crystal's structure and ground state.", "The magnetic order is undecided, since the lowest states are too close to rank with confidence. DFT often gives a metal weak moments that the real one lacks, so this one's may not be real.", "Spin–orbit coupling takes the ground state's largest spin moment from 0.30 to 0.16 μB."]}, "run_times": {"this_property": ["r²SCAN relaxation in a fixed cell, 7 runs (10 atoms, 450 k-points, spin-polarised): from 19 s (1 step) to 34 s (4 steps) on 16 vCPUs (AMD EPYC), summing to 3.2 min."]}}